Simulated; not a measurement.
{"formula": "TiW7", "space_group": "R-3m", "property": "plasma frequency and Fermi velocity", "method": {"name": "r²SCAN", "program": "The DFT code and BoltzTraP2 26.3.1", "known_error": "In our tests on 28 metals, its plasma frequencies missed the measured ones by 13% in the median and were mostly too high, most of all in the magnets Fe and FeSn, at 1.7 and 2.6 times the measured."}, "notes": ["BoltzTraP2 interpolated the bands from 1782 irreducible k-points. The sums over the Fermi surface are at 300 K, without spin–orbit coupling. The plasma frequency is Drude's, unscreened. All electrons are taken to have one mean free path λ, which isn't calculated. Correlations that make electrons heavier are left out."], "values": {"plasma_frequency_eV": 5.32, "rms_fermi_velocity_1e5_m_per_s": 7.04, "resistivity_times_mean_free_path_1e-16_ohm_m2": 13.5, "lowest_plasma_frequency_eV": 5.3, "highest_plasma_frequency_eV": 5.38, "resistivity_times_mean_free_path_along_best_axis_1e-16_ohm_m2": 12.9, "resistivity_times_mean_free_path_along_worst_axis_1e-16_ohm_m2": 13.8}, "structure": {"cell": {"a": 8.949, "c": 10.964}, "sites": [["Ti", "6c", 0, 0, 0.1259], ["W", "6c", 0, 0, 0.3763], ["W", "18h", 0.1662, 0.8338, 0.7084], ["W", "18h", 0.1668, 0.8332, 0.2087]], "relaxed_in": "r²SCAN", "starting_structure": "a calculated one from the Alexandria database"}, "ground_state": {"method": "r²SCAN", "program": "dft", "energy_above_hull_meV_per_atom": 3, "magnetic_order": "none"}, "notes_on_the_results": {"notes": ["The plasma frequency is 5.30 eV in the ab plane and 5.38 along c, with a root mean square of 5.32.", "The resistivity times λ is 13.8 × 10⁻¹⁶ Ω m² in the ab plane and 12.9 along c, with a harmonic mean of 13.5."]}, "run_times": {"this_property": ["r²SCAN single point with band energies, 11 runs (16 atoms, 196 k-points): from 8 s (bands at 40 k-points) to 46 s (bands at 594 k-points) on 16 vCPUs (AMD EPYC), summing to 5.6 min.", "BoltzTraP2, band interpolation and Boltzmann transport, 5 runs (16 atoms, 14 bands): from 7 s (40 irreducible k-points) to 33 s (1,782 irreducible k-points) on 4 vCPUs (AMD EPYC), summing to 73 s.", "Together these used 94 vCPU-minutes."]}}